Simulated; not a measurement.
{"fragment": "cyclo[CH2CH2CH2CH2CH2]", "formula": "C5H10", "face": "η₂-CuAl(001)", "about": "Part of a network of reactions for the thermal atomic layer deposition of CuAl on itself. The slab was cut from the crystal at rev-vdW-DF2's lattice (a = 12.064, b = 4.085, c = 6.914 Å), and is 11.3 Å thick, with its lowest 70% of atoms held and Al and Cu outermost. That cell is monoclinic, with β = 124.9°. In rev-vdW-DF2 it had the lowest surface energy of 43 endings of 6 low-index faces that aren't polar, each in its smallest cell, at chemical potentials midway between those of the film's equilibria with its two neighbouring solids. In rev-vdW-DF2's tests of this slab with Cl, CO and an adatom, a finer k-mesh than the energies' moved an energy of adsorption by up to 0.02 eV (1.6%), a wider cell (where the site was the same) by 0.01 eV (1.1%), and more held layers by 0.05 eV (3.6%), where the percentages are of those energies' mean size. The film is taken to be this form of the crystal, though it may grow in another, or be amorphous.", "method": "Plane-wave PAW DFT. rev-vdW-DF2 made the structures and vibrations, from starts that learned potentials proposed, and r²SCAN+rVV10, optB88-vdW and RPBE are single points on those structures. optB88-vdW is close kin to rev-vdW-DF2, so their agreement shows little, and RPBE has no dispersion, so it binds large fragments too weakly. A star marks what is adsorbed. Each fragment is alone in its cell on a clean face, where a film that grows is crowded and rough. Energies are electronic, with no zero-point energy unless they say so. The slab is Al60Cu55, with its lowest 80 atoms held, in a cell of 1.23 nm² by 30 Å, with a dipole correction. Its k-mesh is 2×2 shifted for structures and 3×3 shifted for energies, which are extrapolated from a Gaussian smearing of 0.2 eV. Each energy had a search for lower electronic states. rev-vdW-DF2's also tested for a magnet, and the other methods have spin only where it found one. Free molecules and solids were relaxed in rev-vdW-DF2 too, in cells and meshes of their own, and each method has one cutoff for them and the slab. Atoms count as bonded within 1.22 times the sum of their covalent radii plus 0.1 Å, and hollows of different stacking aren't told apart. Wavenumbers are with the slab held still, so by the reduced mass the stretch of a bond to one of its atoms is too low, by up to about half where that atom is much the lighter.", "search": "The learned potential PET-MAD relaxed 112 starts, which were made by docking it at random sites. It then tried 96 changes to the lowest. Another learned potential relaxed 144 more starts. DFT relaxed 5 of the proposed structures.", "known_errors": ["Against 9 binding energies of H, O and small molecules on Ru, Rh and Ir, derived from measurements, the mean absolute error was 0.33 eV (29% of the mean size) in rev-vdW-DF2, 0.49 (43%) in r²SCAN+rVV10, 0.33 (29%) in optB88-vdW and 0.29 (25%) in RPBE. In rev-vdW-DF2, all of them were too strong. RPBE's error is mostly that of NH₃ and two alkanes, which it binds too weakly or not at all. In rev-vdW-DF2, 7 differences between them of over 0.2 eV (0.61 on average) were 25% off, and 100% had the right sign. So rev-vdW-DF2 missed our pass mark (0.2 eV and 25%, with differences under 50% off and 85% right in sign). Trends between faces are barely tested. No measured case had a halogen, a precursor or a large ligand, or was on Mo or a compound.", "A random 75 early fragments were searched again, about three times as hard and from another seed. In rev-vdW-DF2 that found a state over 0.1 eV lower (3% of a mean formation energy) in 6 of them, by at most 0.8 eV. The larger ones among them had had about 50 to 65 starts on PET-MAD, where later ones have 112."], "adsorption_energy_eV": {"reaction": "cyclo[CH2CH2CH2CH2CH2](g) → cyclo[CH2CH2CH2CH2CH2]*", "rev-vdW-DF2": -0.42, "r²SCAN+rVV10": -0.43, "optB88-vdW": -0.51, "RPBE": 0.19, "range": "0.70 eV, 181% of their mean size (0.09 eV without RPBE)", "signs": "differ, but only by RPBE's"}, "formation_energy_eV": {"reaction": "5 CH4(g) → cyclo[CH2CH2CH2CH2CH2]* + 5 H2(g)", "rev-vdW-DF2": 3.04, "r²SCAN+rVV10": 3.5, "optB88-vdW": 2.97, "RPBE": 4.3, "range": "1.33 eV, 39% of their mean size (0.53 eV without RPBE)", "signs": "agree"}, "desorption": {"about": "Whole, by detailed balance with an ideal gas, assuming that every collision sticks with no barrier, on 15 sites a nm². It may react sooner. The adsorbate's atoms vibrate harmonically on a rigid slab, with imaginary modes and those under 50 cm⁻¹ raised to that, which understates the entropy of what is loosely bound.", "°C": [200, 300, 400], "rev-vdW-DF2_zero_point_change_on_adsorbing_eV": -0.01, "free_energy_of_adsorption_at_10_Pa_eV": {"rev-vdW-DF2": [0.71, 0.93, 1.15], "r²SCAN+rVV10": [0.7, 0.92, 1.14], "optB88-vdW": [0.62, 0.84, 1.07]}, "log10_rate_constant_per_s": {"rev-vdW-DF2": [11.5, 12.1, 12.5], "r²SCAN+rVV10": [11.4, 12.0, 12.5], "optB88-vdW": [10.6, 11.4, 11.9], "range": [0.9, 0.7, 0.6]}, "unbound_at_this_structure_or_too_weakly_bound_for_a_rate_in": ["RPBE"]}, "in_rev-vdW-DF2": {"bonded": "no bond to the slab", "bonds_to_the_slab_Å": "none, and the nearest contact is 2.60 Å", "own_bonds_Å": {"C1–C4": 1.53, "C4–C7": 1.55, "C7–C10": 1.55, "C1–C13": 1.53, "C10–C13": 1.54}, "bader_charge_e": -0.1, "bader_charges_e": {"C1": 0.03, "C4": 0.04, "C7": 0.02, "C10": 0.03, "C13": 0.04}, "work_function_eV": {"clean": 4.09, "with_it": 3.89}, "largest_move_of_a_slab_atom_Å": 0.01, "wavenumbers_cm-1": "31 35 44 57 61 74 84 268 530 601 737 796 842 872 883 894 932 967 1014 1028 1137 1157 1178 1191 1234 1260 1266 1276 1295 1301 1413 1418 1432 1433 1453 2821 2840 2899 2932 2938 2970 2974 2978 2981 2993", "poses_and_their_eV_above_it_on_the_structures_mesh": [["no bond to the slab", 0.0], ["no bond to the slab", 0.02]], "structure_Å": "C1 0.00 0.00 3.23; H2 -0.06 0.06 2.12; H3 -0.95 0.40 3.62; C4 1.24 0.76 3.73; H5 1.12 0.98 4.80; H6 1.38 1.72 3.21; C7 2.41 -0.22 3.50; H8 3.00 0.07 2.61; H9 3.11 -0.21 4.35; C10 1.77 -1.62 3.30; H11 1.88 -1.92 2.24; H12 2.26 -2.41 3.89; C13 0.28 -1.45 3.63; H14 -0.36 -2.18 3.11; H15 0.11 -1.57 4.71"}, "run_times": ["a search for a fragment's poses with the learned potential PET-MAD (130 atoms): 833 s on 16 vCPUs (AMD EPYC).", "relaxations with a learned potential, and not DFT (130 atoms): 18 s on one shared H100.", "rev-vdW-DF2 relaxation of a slab, 6 runs (115 to 130 atoms): 109 to 1,232 s each on 16 vCPUs (AMD EPYC, Intel Xeon).", "rev-vdW-DF2 single point on a slab, with a search for lower electronic states, 3 runs (115 to 130 atoms): 36 to 521 s each on 16 vCPUs (AMD EPYC).", "r²SCAN+rVV10 single point on a slab, with a search for lower electronic states, 2 runs (115 to 130 atoms): 228 to 257 s each on 16 vCPUs (AMD EPYC, Intel Xeon).", "optB88-vdW single point on a slab, with a search for lower electronic states, 2 runs (115 to 130 atoms): 73 to 135 s each on 16 vCPUs (AMD EPYC, Intel Xeon).", "RPBE single point on a slab, with a search for lower electronic states, 2 runs (115 to 130 atoms): 49 to 85 s each on 16 vCPUs (AMD EPYC).", "rev-vdW-DF2 force constants of an adsorbate by finite differences in the DFT code, 3 runs (130 atoms): 1,258 to 1,488 s each on 16 vCPUs (Intel Xeon)."]}